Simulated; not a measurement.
{"formula": "CaLa2VO6", "space_group": "P2_1/c", "property": "infrared spectrum", "method": {"name": "r²SCAN+U (U = 1 eV on V), from the harmonic vibrations at Γ and the Born charges, with those charges from Berry phases, and with the electronic permittivity in HSE06", "program": "dft", "known_error": "In our tests of r²SCAN on 200 measured infrared and Raman lines of 41 crystals, half of the frequencies were within 1.6% and nine in ten within 7%, soft ones worst, but no intensity was compared with a measurement; none of those tests was on a magnet."}, "notes": ["In our tests HSE06's electronic permittivity was 5% below the measured one in MnO, and 7 to 25% below PBEsol+U's in four oxides.", "By symmetry, the optical modes are 12Ag + 12Bg, seen in Raman spectra alone; and 17Au + 16Bu, seen in infrared spectra alone.", "Only a few kinds of bond are examined in naming a mode's motion, so it may also stretch others.", "The lines are at their harmonic, transverse frequencies. Stability away from Γ wasn't calculated. Intensities are areas, averaged over directions and for a mole of the formula as it's written. A relative one has the largest as 100, and is null where symmetry forbids the line. Brackets give the direction of the field that is absorbed. Only the main shares of the kinetic energy are given.", "The remaining notes are on the crystal's structure and ground state.", "r²SCAN+U can choose the wrong magnetic order, or give one to a crystal that really has none.", "A U can give moments to a compound with one d electron that really has none, as it does the metal SrVO₃, and VO₂, whose ions really pair."], "caution": "Some of these results are doubtful; see the notes after them.", "structure": {"cell": {"a": 5.637, "b": 5.831, "c": 9.848, "beta": 124.14}, "sites": [["Ca", "2a", 0, 0, 0], ["La", "4e", 0.2615, 0.0524, 0.7503], ["V", "2d", 0.5, 0, 0.5], ["O", "4e", 0.165, 0.0407, 0.2699], ["O", "4e", 0.2751, 0.6778, 0.0469], ["O", "4e", 0.3808, 0.2186, 0.062]], "relaxed_in": "r²SCAN+U (U = 1 eV on V)", "starting_structure": "a calculated one from the Alexandria database"}, "values": {"infrared_active_lines": 33, "strongest_line_cm-1": 362, "its_intensity_km_per_mol": 1075, "total_intensity_km_per_mol": 11297, "highest_polar_longitudinal_frequency_cm-1": 691, "lines": [{"frequency_cm-1": 86, "symmetry": "Au (∥ b)", "relative_intensity": 0, "raman_active": false, "kinetic_energy": "La 88%"}, {"frequency_cm-1": 95, "symmetry": "Ag", "relative_intensity": null, "raman_active": true, "kinetic_energy": "La 90%"}, {"frequency_cm-1": 99, "symmetry": "Au (∥ b)", "relative_intensity": 2, "raman_active": false, "kinetic_energy": "La 82%"}, {"frequency_cm-1": 99, "symmetry": "Bu (⊥ b)", "relative_intensity": 4, "raman_active": false, "kinetic_energy": "La 83%"}, {"frequency_cm-1": 101, "symmetry": "Bg", "relative_intensity": null, "raman_active": true, "kinetic_energy": "La 90%"}, {"frequency_cm-1": 117, "symmetry": "Ag", "relative_intensity": null, "raman_active": true, "kinetic_energy": "La 84%, O 16%"}, {"frequency_cm-1": 129, "symmetry": "Ag", "relative_intensity": null, "raman_active": true, "kinetic_energy": "La 79%, O 21%"}, {"frequency_cm-1": 131, "symmetry": "Bg", "relative_intensity": null, "raman_active": true, "kinetic_energy": "La 75%, O 25%"}, {"frequency_cm-1": 140, "symmetry": "Bu (⊥ b)", "relative_intensity": 54, "raman_active": false, "kinetic_energy": "O 58%, La 25%", "motion": "shifts VO₆ groups"}, {"frequency_cm-1": 151, "symmetry": "Bg", "relative_intensity": null, "raman_active": true, "kinetic_energy": "La 97%"}, {"frequency_cm-1": 154, "symmetry": "Bu (⊥ b)", "relative_intensity": 96, "raman_active": false, "kinetic_energy": "O 53%, La 32%", "motion": "stretches La–O"}, {"frequency_cm-1": 156, "symmetry": "Au (∥ b)", "relative_intensity": 12, "raman_active": false, "kinetic_energy": "O 59%", "motion": "stretches La–O"}, {"frequency_cm-1": 167, "symmetry": "Bu (⊥ b)", "relative_intensity": 15, "raman_active": false, "kinetic_energy": "Ca 35%, V 28%, O 25%"}, {"frequency_cm-1": 167, "symmetry": "Au (∥ b)", "relative_intensity": 47, "raman_active": false, "kinetic_energy": "O 38%, La 28%, V 21%", "motion": "stretches La–O"}, {"frequency_cm-1": 179, "symmetry": "Bg", "relative_intensity": null, "raman_active": true, "kinetic_energy": "O 81%, La 19%", "motion": "turns VO₆ groups"}, {"frequency_cm-1": 187, "symmetry": "Au (∥ b)", "relative_intensity": 7, "raman_active": false, "kinetic_energy": "V 45%, O 34%"}, {"frequency_cm-1": 195, "symmetry": "Ag", "relative_intensity": null, "raman_active": true, "kinetic_energy": "O 63%, La 37%", "motion": "turns VO₆ groups"}, {"frequency_cm-1": 232, "symmetry": "Au (∥ b)", "relative_intensity": 48, "raman_active": false, "kinetic_energy": "Ca 53%, O 43%"}, {"frequency_cm-1": 233, "symmetry": "Au (∥ b)", "relative_intensity": 7, "raman_active": false, "kinetic_energy": "O 58%, Ca 27%, V 15%", "motion": "bends VO₆ groups"}, {"frequency_cm-1": 234, "symmetry": "Bg", "relative_intensity": null, "raman_active": true, "kinetic_energy": "O 97%", "motion": "turns VO₆ groups"}, {"frequency_cm-1": 236, "symmetry": "Ag", "relative_intensity": null, "raman_active": true, "kinetic_energy": "O 93%", "motion": "turns VO₆ groups"}, {"frequency_cm-1": 250, "symmetry": "Bu (⊥ b)", "relative_intensity": 39, "raman_active": false, "kinetic_energy": "O 50%, Ca 23%, V 20%", "motion": "stretches La–O"}, {"frequency_cm-1": 263, "symmetry": "Bu (⊥ b)", "relative_intensity": 39, "raman_active": false, "kinetic_energy": "Ca 46%, O 42%"}, {"frequency_cm-1": 278, "symmetry": "Au (∥ b)", "relative_intensity": 37, "raman_active": false, "kinetic_energy": "Ca 50%, O 47%"}, {"frequency_cm-1": 282, "symmetry": "Bg", "relative_intensity": null, "raman_active": true, "kinetic_energy": "O 90%", "motion": "turns VO₆ groups"}, {"frequency_cm-1": 286, "symmetry": "Bu (⊥ b)", "relative_intensity": 47, "raman_active": false, "kinetic_energy": "Ca 66%, O 23%"}, {"frequency_cm-1": 294, "symmetry": "Bu (⊥ b)", "relative_intensity": 43, "raman_active": false, "kinetic_energy": "O 68%, Ca 27%", "motion": "stretches La–O"}, {"frequency_cm-1": 295, "symmetry": "Ag", "relative_intensity": null, "raman_active": true, "kinetic_energy": "O 98%", "motion": "stretches La–O"}, {"frequency_cm-1": 297, "symmetry": "Au (∥ b)", "relative_intensity": 8, "raman_active": false, "kinetic_energy": "O 50%, V 24%, Ca 22%"}, {"frequency_cm-1": 313, "symmetry": "Au (∥ b)", "relative_intensity": 8, "raman_active": false, "kinetic_energy": "O 52%, Ca 38%", "motion": "stretches La–O"}, {"frequency_cm-1": 321, "symmetry": "Bu (⊥ b)", "relative_intensity": 19, "raman_active": false, "kinetic_energy": "O 51%, Ca 33%"}, {"frequency_cm-1": 335, "symmetry": "Au (∥ b)", "relative_intensity": 0, "raman_active": false, "kinetic_energy": "O 58%, Ca 25%, V 15%", "motion": "bends VO₆ groups"}, {"frequency_cm-1": 337, "symmetry": "Ag", "relative_intensity": null, "raman_active": true, "kinetic_energy": "O 99%", "motion": "stretches La–O"}, {"frequency_cm-1": 355, "symmetry": "Bg", "relative_intensity": null, "raman_active": true, "kinetic_energy": "O 98%", "motion": "bends VO₆ groups"}, {"frequency_cm-1": 360, "symmetry": "Bu (⊥ b)", "relative_intensity": 92, "raman_active": false, "kinetic_energy": "V 46%, O 44%"}, {"frequency_cm-1": 362, "symmetry": "Au (∥ b)", "relative_intensity": 100, "raman_active": false, "kinetic_energy": "V 55%, O 42%", "motion": "bends VO₆ groups"}, {"frequency_cm-1": 367, "symmetry": "Bu (⊥ b)", "relative_intensity": 75, "raman_active": false, "kinetic_energy": "V 60%, O 30%"}, {"frequency_cm-1": 383, "symmetry": "Bu (⊥ b)", "relative_intensity": 81, "raman_active": false, "kinetic_energy": "O 45%, V 39%", "motion": "bends VO₆ groups"}, {"frequency_cm-1": 402, "symmetry": "Ag", "relative_intensity": null, "raman_active": true, "kinetic_energy": "O 100%", "motion": "bends VO₆ groups"}, {"frequency_cm-1": 415, "symmetry": "Ag", "relative_intensity": null, "raman_active": true, "kinetic_energy": "O 100%", "motion": "bends VO₆ groups"}, {"frequency_cm-1": 416, "symmetry": "Bg", "relative_intensity": null, "raman_active": true, "kinetic_energy": "O 99%", "motion": "bends VO₆ groups"}, {"frequency_cm-1": 417, "symmetry": "Au (∥ b)", "relative_intensity": 28, "raman_active": false, "kinetic_energy": "O 42%, V 42%", "motion": "bends VO₆ groups"}, {"frequency_cm-1": 446, "symmetry": "Au (∥ b)", "relative_intensity": 6, "raman_active": false, "kinetic_energy": "O 92%"}, {"frequency_cm-1": 450, "symmetry": "Bu (⊥ b)", "relative_intensity": 2, "raman_active": false, "kinetic_energy": "O 83%", "motion": "bends VO₆ groups"}, {"frequency_cm-1": 456, "symmetry": "Ag", "relative_intensity": null, "raman_active": true, "kinetic_energy": "O 100%", "motion": "stretches V–O antisymmetrically"}, {"frequency_cm-1": 466, "symmetry": "Bu (⊥ b)", "relative_intensity": 23, "raman_active": false, "kinetic_energy": "O 95%", "motion": "bends VO₆ groups"}, {"frequency_cm-1": 468, "symmetry": "Bg", "relative_intensity": null, "raman_active": true, "kinetic_energy": "O 99%", "motion": "stretches V–O antisymmetrically"}, {"frequency_cm-1": 470, "symmetry": "Au (∥ b)", "relative_intensity": 25, "raman_active": false, "kinetic_energy": "O 93%"}, {"frequency_cm-1": 476, "symmetry": "Ag", "relative_intensity": null, "raman_active": true, "kinetic_energy": "O 100%", "motion": "stretches V–O antisymmetrically"}, {"frequency_cm-1": 477, "symmetry": "Bu (⊥ b)", "relative_intensity": 19, "raman_active": false, "kinetic_energy": "O 95%"}, {"frequency_cm-1": 487, "symmetry": "Au (∥ b)", "relative_intensity": 17, "raman_active": false, "kinetic_energy": "O 87%"}, {"frequency_cm-1": 494, "symmetry": "Bg", "relative_intensity": null, "raman_active": true, "kinetic_energy": "O 100%", "motion": "bends VO₆ groups"}, {"frequency_cm-1": 512, "symmetry": "Bu (⊥ b)", "relative_intensity": 52, "raman_active": false, "kinetic_energy": "O 91%"}, {"frequency_cm-1": 537, "symmetry": "Au (∥ b)", "relative_intensity": 0, "raman_active": false, "kinetic_energy": "O 73%, V 23%"}, {"frequency_cm-1": 561, "symmetry": "Bg", "relative_intensity": null, "raman_active": true, "kinetic_energy": "O 98%", "motion": "stretches V–O antisymmetrically"}, {"frequency_cm-1": 672, "symmetry": "Bg", "relative_intensity": null, "raman_active": true, "kinetic_energy": "O 100%", "motion": "stretches V–O symmetrically"}, {"frequency_cm-1": 675, "symmetry": "Ag", "relative_intensity": null, "raman_active": true, "kinetic_energy": "O 100%", "motion": "stretches V–O symmetrically"}]}, "ground_state": {"method": "r²SCAN+U", "program": "dft", "energy_above_hull_meV_per_atom": 25, "magnetic_order": "ferromagnetic", "kind_of_order_is_decided_in_this_method": false}, "notes_on_the_results": {"notes": ["The second strongest line, at 154 cm⁻¹, is 96% as strong as the strongest, so a small error could make them change places.", "The Born charges, as means over directions and each element's atoms, are 2.73 for Ca, 4.20 for La, 5.00 for V and −2.69 for O. A line's dipole needn't follow from the mean Born charges, since their principal values run from −3.86 to −1.80 for O.", "The remaining notes are on the crystal's structure and ground state.", "The magnetic order is undecided, since the lowest states are too close to rank with confidence.", "The gap depends on the order: in r²SCAN+U and on the same k-points, another state, with opposed spins and no net moment, has a gap that is 0.20 eV wider."]}, "run_times": {"this_property": ["r²SCAN+U finite-difference Γ-point phonons with their ground state (20 atoms, 90 k-points, spin-polarised): 17 min on 16 vCPUs (Intel Xeon).", "r²SCAN+U single point with Berry-phase polarisation, 31 runs (20 atoms, 245 k-points, spin-polarised): 21 s to 2.3 min each on 16 vCPUs (AMD EPYC), summing to 53 min.", "HSE06 single point (20 atoms, 36 k-points, spin-polarised): 8.5 min on 16 vCPUs (AMD EPYC).", "HSE06 DFPT permittivity and Born charges with their ground state (20 atoms, 36 k-points, further k-points of its own for the field's response, spin-polarised): 6.0 min on 32 vCPUs (Intel Xeon).", "Together these used 24 vCPU-hours."]}}